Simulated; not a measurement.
{"formula": "Mg4PtGa3", "space_group": "Pmm2", "property": "electric field gradients and quadrupole couplings", "method": {"name": "r²SCAN", "program": "dft", "known_error": "These runs use's own PAW data, which differ from the ground state's."}, "notes": ["The gradients are for atoms at rest. Vzz is the tensor's principal value of largest size. A coupling is the size of eQVzz/h, for the isotope's tabulated quadrupole moment Q (Stone, IAEA, INDC(NDS)-0833, 2021). A site's number counts its element's sites in the structure's order.", "Spin–orbit coupling is left out, which can move the gradients at and beside Pt. In our tests it moved some heavy elements' by next to nothing, and Bi's in Bi₂Se₃ by over half.", "We haven't compared a gradient at Pt with measurement, so the known error doesn't cover it."], "caution": "Some of these results are doubtful; see the notes after them.", "values": {"sites": {"Mg1": {"Vzz_1e21_V_per_m2": -1.37, "asymmetry": 0.51, "isotope": "25Mg", "quadrupole_coupling_size_MHz": 6.62, "highest_NQR_line_MHz": 1.9}, "Mg2": {"Vzz_1e21_V_per_m2": 0.57, "asymmetry": 0.95, "isotope": "25Mg", "quadrupole_coupling_size_MHz": 2.74, "highest_NQR_line_MHz": 0.73}, "Mg3": {"Vzz_1e21_V_per_m2": -0.81, "asymmetry": 0.74, "isotope": "25Mg", "quadrupole_coupling_size_MHz": 3.89, "highest_NQR_line_MHz": 1.07}, "Mg4": {"Vzz_1e21_V_per_m2": 0.77, "asymmetry": 0.97, "isotope": "25Mg", "quadrupole_coupling_size_MHz": 3.72, "highest_NQR_line_MHz": 0.988}, "Pt": {"Vzz_1e21_V_per_m2": 11.0, "asymmetry": 0.23, "Vzz_axis": "along a"}, "Ga1": {"Vzz_1e21_V_per_m2": 10.7, "asymmetry": 0.43, "isotope": "69Ga", "quadrupole_coupling_size_MHz": 44.2, "highest_NQR_line_MHz": 22.8}, "Ga2": {"Vzz_1e21_V_per_m2": 7.79, "asymmetry": 0.19, "isotope": "69Ga", "quadrupole_coupling_size_MHz": 32.2, "highest_NQR_line_MHz": 16.2}, "Ga3": {"Vzz_1e21_V_per_m2": 8.05, "asymmetry": 0.06, "isotope": "69Ga", "quadrupole_coupling_size_MHz": 33.3, "highest_NQR_line_MHz": 16.6}}}, "structure": {"cell": {"a": 3.392, "b": 4.218, "c": 10.277}, "sites": [["Mg", "1a", 0, 0, 0], ["Mg", "1b", 0, 0.5, 0.3337], ["Mg", "1c", 0.5, 0, 0.5255], ["Mg", "1d", 0.5, 0.5, 0.8254], ["Pt", "1a", 0, 0, 0.7377], ["Ga", "1b", 0, 0.5, 0.6031], ["Ga", "1c", 0.5, 0, 0.2477], ["Ga", "1d", 0.5, 0.5, 0.0998]], "relaxed_in": "r²SCAN", "starting_structure": "a calculated one from the Alexandria database"}, "ground_state": {"method": "r²SCAN", "program": "dft", "energy_above_hull_meV_per_atom": 72, "magnetic_order": "none"}, "notes_on_the_results": {"notes": ["By Löwdin's projections in the DFT code, Pt's d orbitals hold 9.35 electrons, and dxy + dx²−y² − (dxz + dyz)/2 − dz² is −0.11, with z along the axis of Vzz. These counts move charge from anions to cations, so they compare only between sites with like neighbours, and to about 0.03 electron. A positive imbalance makes Vzz more positive, but uneven p orbitals, which aren't counted, often outweigh it.", "The gradient at Pt is what is left of large parts that cancel.", "At Mg1, Mg2, Mg3, Mg4, Ga1, Ga2 and Ga3, a coarser mesh of k-points may change the gradient by up to a quarter, or by 0.04 × 10²¹ V/m² where it is small.", "Where the asymmetry is near 1, Vzz's sign and axis say little."]}, "run_times": {"this_property": ["r²SCAN single point with electric field gradients (8 atoms, 2,688 k-points): 3.2 min on 4 vCPUs (Intel Xeon).", "r²SCAN single point with electric field gradients on a coarser k-mesh as a check (8 atoms, 1,320 k-points): 1.8 min on 4 vCPUs (Intel Xeon).", "r²SCAN single point (8 atoms, 648 k-points): 51 s on 4 vCPUs (AMD EPYC).", "Together these used 23 vCPU-minutes."]}}